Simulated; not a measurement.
{"material": "amorphous Y₀.₇Hf₀.₃O₁.₄₁N₀.₁₆ on 4H-SiC", "family": "amorphous insulators on GaN and silicon carbide", "design": {"channel": "4H-SiC", "host": "Y", "guest": "Hf", "share": 0.3, "nitrogen": 0.1}, "what": "one cell of amorphous Y₀.₇Hf₀.₃O₁.₄₁N₀.₁₆", "formula": "Hf12Y28N6O57", "method": "Quenched from the melt with the learned potential PET-MAD, which also gave the vibrations, and relaxed with its cell in r²SCAN (our DFT code). The gap with vibrations is from one snapshot, so its difference from the gap at rest is noisy. A gap is at Γ. It passes over one filled level for every 20 anions, and up to as many empty ones that are spread over fewer than ten atoms. The optical permittivity is from r²SCAN in VASP.", "check_against_measurements": {"summary": "Barriers for holes were compared with 18 photoemission values from three groups, mostly of simple oxides on GaN. A change of insulator within one group's values was 0.63 eV off, against 1.03 eV for predicting no change, but among the metal oxides alone it was hardly better than predicting no change. Barriers for electrons failed the same check (1.6 eV off, no better than no change), and oxynitrides, the interface's own dipole and the other properties are unchecked.", "properties": {"barrier for holes": {"bar": "missed, with an error in a change of 0.63 eV, where 0.5 was allowed and predicting no change gives 1.03", "least_change_taken_as_resolved": "0.65 eV"}}, "failed": {"barrier for electrons": "an error in a change of 1.63 eV, against a bar of 0.50 and 1.60 for predicting no change"}}, "known_limit": "Against 12 measured cases on GaN and SiC, ten of this method's conduction edges were within about 0.8 eV, as often high as low. MgO's was about 3 eV too low, and that of an oxide of Al and Ti 1.5 eV too high. So a change in the barrier for electrons between insulators was no better than predicting none.", "caveats": ["By our own rule, a cell is partly crystallised if its cations' strongest Bragg peak is over half a perfect crystal's. Glassy ones have 0.15 to 0.4 of it, and some lie between.", "The hybrid's gaps of these glasses can miss those of real films by about 2 eV either way. Silica's is 9.9 eV against a measured 8.9 (Afanas'ev and Stesmans, 2000), and MgO's barriers on GaN are 2.3 eV for holes and 0.1 for electrons, against a measured 1.2 and 2.8 (Supardan and colleagues, 2019)."], "quench_ps": 13.8, "partly_crystallised": false, "density_g_cm3": 6.14, "optical_permittivity_zz": 3.935, "gap_ev": {"r2scan": 3.663, "hse06": 4.504, "dielectric_dependent_pbe0": 5.271, "dielectric_dependent_pbe0_with_vibrations": 5.022}, "cations": {"Hf": {"anions_around": 5.75, "median_bond_angstrom": 2.109}, "Y": {"anions_around": 6.393, "median_bond_angstrom": 2.306}}, "largest_force_left_ev_angstrom": 0.047, "structure_from_learned_potential": {"lattice_angstrom": [[11.555, 0.0, 0.0], [0.0, 11.555, 0.0], [0.0, 0.0, 11.555]], "sites_fractional": [["O", 0.8041, 0.7408, 0.313], ["O", 0.6053, 0.323, 0.2529], ["O", 0.2494, 0.9176, 0.2075], ["Y", 0.7744, 0.3999, 0.3197], ["O", 0.5856, 0.7002, 0.5274], ["O", 0.2026, 0.1016, 0.047], ["Hf", 0.8458, 0.8984, 0.4028], ["O", 0.0279, 0.2832, 0.4849], ["O", 0.0788, 0.555, 0.1294], ["Y", 0.9692, 0.4, 0.0838], ["O", 0.8911, 0.5091, 0.4338], ["O", 0.2577, 0.302, 0.6358], ["Y", 0.1173, 0.1693, 0.6121], ["Hf", 0.4384, 0.3055, 0.2998], ["O", 0.6716, 0.3371, 0.8833], ["Hf", 0.0445, 0.6941, 0.6004], ["O", 0.6124, 0.8159, 0.7743], ["Hf", 0.6, 0.8287, 0.9544], ["O", 0.4877, 0.8576, 0.1152], ["Hf", 0.2436, 0.5046, 0.2111], ["Y", 0.8531, 0.71, 0.0854], ["Y", 0.3427, 0.3508, 0.8078], ["Y", 0.791, 0.0488, 0.0024], ["N", 0.3817, 0.4038, 0.1546], ["O", 0.7902, 0.3685, 0.6696], ["Y", 0.2676, 0.4583, 0.5089], ["O", 0.1968, 0.3113, 0.9247], ["O", 0.9964, 0.2712, 0.7379], ["Y", 0.4141, 0.2023, 0.5557], ["O", 0.9419, 0.3049, 0.2572], ["Y", 0.9906, 0.6112, 0.3058], ["O", 0.3792, 0.007, 0.8395], ["Y", 0.9556, 0.4215, 0.5957], ["O", 0.8957, 0.6237, 0.6505], ["Y", 0.4724, 0.6744, 0.7328], ["N", 0.1086, 0.1171, 0.3233], ["O", 0.5811, 0.0506, 0.6363], ["Y", 0.3072, 0.0485, 0.341], ["Hf", 0.7042, 0.5099, 0.9042], ["O", 0.1922, 0.8503, 0.9647], ["Hf", 0.8392, 0.2906, 0.8256], ["Y", 0.6121, 0.4124, 0.6316], ["Y", 0.0675, 0.9876, 0.1743], ["Y", 0.5824, 0.3025, 0.0555], ["O", 0.3349, 0.5781, 0.3584], ["Y", 0.4319, 0.5729, 0.0174], ["N", 0.2855, 0.6506, 0.1211], ["O", 0.4845, 0.1499, 0.3904], ["Y", 0.336, 0.96, 0.0218], ["Y", 0.7719, 0.6538, 0.4881], ["Hf", 0.1306, 0.7159, 0.0596], ["Y", 0.364, 0.7677, 0.2578], ["O", 0.3965, 0.5208, 0.8448], ["O", 0.6622, 0.4967, 0.4557], ["O", 0.1305, 0.4804, 0.3518], ["O", 0.8518, 0.9056, 0.8008], ["O", 0.1548, 0.3423, 0.157], ["O", 0.6885, 0.1528, 0.1163], ["O", 0.7286, 0.6869, 0.9382], ["O", 0.5343, 0.6719, 0.2897], ["O", 0.118, 0.5415, 0.5966], ["N", 0.4324, 0.2397, 0.9508], ["O", 0.8675, 0.4578, 0.9169], ["O", 0.3777, 0.1648, 0.1986], ["O", 0.4674, 0.3841, 0.4595], ["O", 0.6048, 0.4974, 0.0407], ["Y", 0.7778, 0.7416, 0.7546], ["O", 0.7744, 0.2266, 0.4029], ["O", 0.6463, 0.5635, 0.7463], ["Y", 0.2745, 0.9354, 0.7028], ["Y", 0.0799, 0.1638, 0.9104], ["O", 0.9882, 0.7195, 0.9506], ["O", 0.4198, 0.8966, 0.3833], ["O", 0.7673, 0.1337, 0.8118], ["O", 0.8539, 0.5292, 0.1806], ["O", 0.7863, 0.8329, 0.5752], ["O", 0.1145, 0.0474, 0.764], ["O", 0.3938, 0.8156, 0.6378], ["O", 0.497, 0.281, 0.7026], ["O", 0.9824, 0.0062, 0.0003], ["O", 0.4188, 0.5486, 0.5921], ["Hf", 0.929, 0.1442, 0.3769], ["Y", 0.6315, 0.8254, 0.2452], ["O", 0.4608, 0.7324, 0.9227], ["O", 0.7342, 0.8579, 0.0838], ["O", 0.6148, 0.997, 0.9373], ["N", 0.6782, 0.9436, 0.3867], ["Y", 0.5362, 0.1177, 0.8188], ["O", 0.9934, 0.7494, 0.4483], ["Y", 0.6578, 0.1217, 0.302], ["Hf", 0.1156, 0.2928, 0.3206], ["Y", 0.5383, 0.8896, 0.5322], ["Hf", 0.2979, 0.2555, 0.0645], ["N", 0.8885, 0.0122, 0.2729], ["O", 0.0266, 0.78, 0.1809], ["O", 0.2782, 0.2912, 0.392], ["O", 0.9108, 0.0397, 0.5191], ["Hf", 0.5035, 0.5755, 0.435], ["O", 0.2784, 0.0647, 0.555], ["O", 0.1182, 0.8086, 0.6999], ["Y", 0.03, 0.8867, 0.8565], ["Y", 0.7756, 0.0145, 0.6606], ["O", 0.9173, 0.2387, 0.9782]]}, "structure_after_r2scan": {"lattice_angstrom": [[11.715, 0.183, 0.054], [0.183, 11.625, 0.304], [0.054, 0.304, 11.186]], "sites_fractional": [["O", 0.7969, 0.7398, 0.3246], ["O", 0.602, 0.3114, 0.2507], ["O", 0.2358, 0.9169, 0.2152], ["Y", 0.7699, 0.4046, 0.3154], ["O", 0.5739, 0.7077, 0.493], ["O", 0.2003, 0.1099, 0.0491], ["Hf", 0.8325, 0.8927, 0.4118], ["O", 0.0238, 0.2798, 0.4892], ["O", 0.0785, 0.5586, 0.123], ["Y", 0.9656, 0.4131, 0.0764], ["O", 0.8829, 0.5094, 0.435], ["O", 0.2701, 0.2991, 0.6431], ["Y", 0.1379, 0.1756, 0.6112], ["Hf", 0.4372, 0.2977, 0.2969], ["O", 0.6713, 0.3402, 0.8689], ["Hf", 0.0569, 0.6937, 0.6003], ["O", 0.6279, 0.8184, 0.7586], ["Hf", 0.5967, 0.8335, 0.9472], ["O", 0.4806, 0.8617, 0.1028], ["Hf", 0.237, 0.5037, 0.2047], ["Y", 0.8445, 0.7169, 0.0887], ["Y", 0.3616, 0.3733, 0.8061], ["Y", 0.7917, 0.0403, 0.9966], ["N", 0.379, 0.4071, 0.1489], ["O", 0.7994, 0.3737, 0.6591], ["Y", 0.2702, 0.4505, 0.5057], ["O", 0.2049, 0.3258, 0.9123], ["O", 0.0055, 0.2816, 0.741], ["Y", 0.4241, 0.194, 0.56], ["O", 0.9404, 0.3174, 0.2546], ["Y", 0.9868, 0.6116, 0.3097], ["O", 0.3808, 0.9983, 0.8478], ["Y", 0.9675, 0.4264, 0.5989], ["O", 0.9148, 0.6193, 0.6537], ["Y", 0.4959, 0.6742, 0.7296], ["N", 0.1031, 0.1138, 0.3365], ["O", 0.5601, 0.056, 0.6376], ["Y", 0.3018, 0.0491, 0.3439], ["Hf", 0.6867, 0.5101, 0.9026], ["O", 0.1883, 0.8533, 0.9493], ["Hf", 0.8422, 0.2953, 0.8225], ["Y", 0.6185, 0.41, 0.6437], ["Y", 0.0556, 0.9908, 0.1848], ["Y", 0.579, 0.2992, 0.0495], ["O", 0.3255, 0.5831, 0.3611], ["Y", 0.4603, 0.5848, 0.0543], ["N", 0.2805, 0.6546, 0.1152], ["O", 0.4858, 0.1411, 0.3903], ["Y", 0.3213, 0.9577, 0.0287], ["Y", 0.7608, 0.641, 0.5091], ["Hf", 0.1214, 0.7183, 0.0488], ["Y", 0.344, 0.7621, 0.2631], ["O", 0.4868, 0.5061, 0.8638], ["O", 0.6541, 0.4917, 0.4543], ["O", 0.1291, 0.4749, 0.3547], ["O", 0.8432, 0.8991, 0.826], ["O", 0.1526, 0.3466, 0.1518], ["O", 0.68, 0.1448, 0.1024], ["O", 0.7134, 0.6843, 0.9478], ["O", 0.5164, 0.6543, 0.2552], ["O", 0.1331, 0.541, 0.6026], ["N", 0.429, 0.2433, 0.9467], ["O", 0.8525, 0.4686, 0.9076], ["O", 0.3726, 0.1635, 0.198], ["O", 0.457, 0.3837, 0.4488], ["O", 0.6256, 0.4829, 0.0651], ["Y", 0.8047, 0.7276, 0.7728], ["O", 0.7739, 0.2294, 0.4018], ["O", 0.6745, 0.579, 0.7197], ["Y", 0.2734, 0.9228, 0.7174], ["Y", 0.0826, 0.1789, 0.9076], ["O", 0.9791, 0.7233, 0.939], ["O", 0.4265, 0.8907, 0.3645], ["O", 0.7924, 0.1356, 0.8069], ["O", 0.8549, 0.5414, 0.1785], ["O", 0.7959, 0.8158, 0.5848], ["O", 0.1219, 0.0545, 0.7654], ["O", 0.3929, 0.8102, 0.6405], ["O", 0.4999, 0.282, 0.703], ["O", 0.9835, 0.0148, 0.0002], ["O", 0.4325, 0.5376, 0.6018], ["Hf", 0.9229, 0.1378, 0.4001], ["Y", 0.61, 0.8215, 0.2572], ["O", 0.4686, 0.7287, 0.9156], ["O", 0.7184, 0.8596, 0.0885], ["O", 0.633, 0.9962, 0.9031], ["N", 0.6694, 0.9411, 0.3916], ["Y", 0.5162, 0.1184, 0.8252], ["O", 0.0147, 0.7465, 0.4398], ["Y", 0.6671, 0.121, 0.299], ["Hf", 0.1064, 0.2899, 0.3201], ["Y", 0.5243, 0.8988, 0.5284], ["Hf", 0.2931, 0.2597, 0.0605], ["N", 0.8808, 0.0205, 0.2833], ["O", 0.0192, 0.7821, 0.1724], ["O", 0.2725, 0.2824, 0.3916], ["O", 0.885, 0.0267, 0.535], ["Hf", 0.4986, 0.5703, 0.4273], ["O", 0.2908, 0.0571, 0.5596], ["O", 0.1142, 0.8144, 0.6976], ["Y", 0.0247, 0.9045, 0.849], ["Y", 0.7465, 0.9952, 0.6853], ["O", 0.9252, 0.2539, 0.9807]]}, "run_times": ["r²SCAN and HSE06 on the channel's crystal in our DFT code (8 atoms): 8 s on 16 vCPUs (Intel Xeon).", "melt, quench and vibrations of the glass with PET-MAD, 6 runs (103 atoms): 1,022 to 2,383 s each on 4 vCPUs (AMD EPYC, Intel Xeon).", "r²SCAN relaxation of the glass in our DFT code, 6 runs (103 atoms): 270 to 509 s each on 16 vCPUs (AMD EPYC, Intel Xeon).", "levels of the glass in our DFT code, once with HSE06 and twice with dielectric-dependent PBE0, 6 runs (103 atoms): 287 to 366 s each on 16 vCPUs (AMD EPYC).", "melt and quench of the insulator on the channel with PET-MAD, 10 runs (272 atoms): 714 to 2,335 s each on 16 vCPUs (AMD EPYC, Intel Xeon).", "r²SCAN relaxation of the stack in our DFT code, 10 runs (368 atoms): 187 to 953 s each on 16 vCPUs (AMD EPYC, Intel Xeon)."]}